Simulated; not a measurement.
{"formula": "KB6", "space_group": "Pm-3m", "property": "relaxed structure and ground state", "method": {"name": "rVV10", "program": "VASP 6.6.1", "in_general": "The crystal is relaxed with density functional theory in VASP, a plane-wave PAW code, using rVV10, a nonlocal van der Waals functional, with spin. DFT starts from a learned potential's guess (PET-MAD or PET-OMat) where that lies near the starting structure, and from the starting structure too where the guess goes far. A few collinear magnetic orders are tried wherever a moment survives, and the relaxation keeps the starting symmetry unless such an order lowers it. All this is at 0 K, for perfectly ordered crystals, without zero-point energy, spin–orbit coupling or a Hubbard U. VASP gives the energies, forces and stresses, and our own optimiser moves the atoms and the cell, with the stress corrected for the finite cutoff."}, "values": {"volume_Å3_per_atom": 10.68, "density_g_per_cm3": 2.31, "formation_energy_eV_per_atom": -0.089, "band_gap_eV": 0.0, "magnetic_order": "none"}, "structure": {"cell": {"a": 4.213}, "sites": [["K", "1a", 0, 0, 0], ["B", "6f", 0.1988, 0.5, 0.5]], "relaxed_in": "rVV10", "starting_structure": "a calculated one from the Materials Project", "before_relaxation": {"space_group": "Pm-3m", "cell": {"a": 4.212}, "sites": [["K", "1a", 0, 0, 0], ["B", "6f", 0.1989, 0.5, 0.5]]}}, "notes_on_the_results": {"notes": ["Relaxed KB₆: space group Pm-3m, 7 atoms in the primitive cell, 10.68 Å³ per atom, 2.31 g/cm³", "Neighbours: K has 24 B at 3.09 Å. B has 5 B (1 at 1.67 and 4 at 1.79 Å) and 4 K at 3.09 Å.", "Formation energy: −0.089 eV per atom, from bcc K (space group Im-3m) and α-rhombohedral B (space group R-3m).", "Magnetism: no moments survive from a start with parallel spins.", "Band gap (rVV10): none, so it is a metal. The density of states at the Fermi level, averaged over about 0.1 eV, is 0.18 per eV per atom."]}, "run_times": {"this_calculation": ["VASP, rVV10 single point, 2 runs (7 atoms): 15 s (54 k-points, spin-polarised, light settings) and 20 s (686 k-points) on 16 vCPUs.", "The learned potential PET-OMat, finite-difference Hessian to precondition DFT's relaxation (7 atoms): 14 s on 4 vCPUs (Intel Xeon).", "VASP, rVV10 relaxation (7 atoms, 256 k-points, 3 steps): 36 s on 16 vCPUs (AMD EPYC).", "VASP, rVV10 single point with band energies (7 atoms, 686 k-points, bands at 78 k-points): 21 s on 16 vCPUs (Intel Xeon).", "Together these used 25 vCPU-minutes."]}}